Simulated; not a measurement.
{"formula": "Ca2CrVO7", "space_group": "Cm", "property": "surface energy and band edges", "of": {"face": "(3 1 -1)", "terminations": ["V, with Ca at 0.12 Å beneath it as cut", "CaCr, with 2 O at 0.14 Å beneath it as cut"]}, "method": {"name": "r²SCAN+U (U = 1 eV on Cr and 1 eV on V) on a slab", "program": "dft"}, "notes": ["The cut breaks 8.3 Ca–O (2.32 to 2.39 Å), 1.4 Cr–O (1.76 Å) and 1.4 V–O (1.76 Å) bonds per nm², for the two new faces together.", "The slab's two sides differ, so its energy and stress are their means, and any pair of numbers is in the order of the terminations.", "In the slab's middle, the orbitals that have a U started from the crystal's own filling. Near its faces they went on from a thinner slab's, which had started from that too. The free atoms were slightly shaken. The outer ions' other fillings weren't searched, and one may lie lower.", "The slab is bare and stoichiometric. A learned potential (PET-OMat) chose its cut and starting positions, from which r²SCAN+U relaxed it, with its middle held.", "The remaining notes are on the crystal's structure and ground state.", "r²SCAN+U can choose the wrong magnetic order, or give one to a crystal that really has none."], "caution": "Some of these results are doubtful; see the notes after them.", "values": {"mean_surface_energy_J_per_m2": null, "ionisation_energy_eV": null, "electron_affinity_eV": null}, "structure": {"cell": {"a": 7.193, "b": 9.232, "c": 4.946, "beta": 101.7}, "sites": [["Ca", "4b", 0, 0.1969, 0], ["Cr", "2a", 0.2704, 0, 0.5884], ["V", "2a", 0.7221, 0, 0.4153], ["O", "2a", 0.1197, 0, 0.2867], ["O", "2a", 0.4969, 0, 0.5042], ["O", "2a", 0.8853, 0, 0.7145], ["O", "4b", 0.2418, 0.3495, 0.226], ["O", "4b", 0.2611, 0.1479, 0.7846]], "relaxed_in": "r²SCAN+U (U = 1 eV on Cr and 1 eV on V)", "starting_structure": "a calculated one from the Open Quantum Materials Database", "slab": {"atoms": 88, "thickness_A": 17.9, "surface_cell": {"a": 7.18, "b": 10.47, "gamma": 106.8}}}, "ground_state": {"method": "r²SCAN+U", "program": "dft", "energy_above_hull_meV_per_atom": 53, "magnetic_order": "ferromagnetic", "kind_of_order_is_decided_in_this_method": false}, "notes_on_the_results": {"notes": ["Those differ slightly, which adds to the error of any difference between the runs, and can by itself fail a check.", "The slab, or the cell that it's set against, may not have kept the crystal's state of spins and orbitals, since the slab has under a quarter of that cell's gap. So its figures are unreliable, and none is given as a value.", "The remaining notes are on the crystal's structure and ground state.", "The magnetic order is undecided, since the lowest states are too close to rank with confidence.", "The gap depends on the order: in r²SCAN+U and on the same k-points, another state, with opposed spins and no net moment, has a gap that is 0.23 eV wider.", "In our tests on oxides of tetravalent or pentavalent Cr, so narrow a gap in r²SCAN with a U was typically a quarter of HSE06's. So it may be several times too narrow, though the only one that we could set against measurement was too wide."], "on_the_method": {"known_error": "None applies, since it gives no value."}}, "run_times": {"this_property": ["The learned potential PET-OMat, first guess at the structure, which DFT may not use (11 atoms): 6 s on 4 vCPUs (AMD EPYC).", "The learned potential PET-OMat, screening and relaxations of candidate slabs, 5 runs (at most 96 atoms): from 73 s (1 face) to 8.0 min (14 faces) on 16 vCPUs (AMD EPYC), summing to 15 min.", "r²SCAN+U single point, 27 runs (spin-polarised): from 18 s (11 atoms, 176 k-points) to 30 min (88 atoms, 48 k-points, cell with vacuum) on 16 vCPUs (Intel Xeon), summing to 3.6 h.", "r²SCAN+U single point (33 atoms, 30 k-points, spin-polarised, cell with vacuum): 3.3 min on 16 vCPUs (Intel Xeon).", "r²SCAN+U single point (88 atoms, 48 k-points, spin-polarised, cell with vacuum): 56 min on 32 vCPUs (Intel Xeon).", "r²SCAN+U relaxation in a fixed cell, 16 runs (spin-polarised): from 32 s (11 atoms, 192 k-points, 6 steps) to 30 min (88 atoms, 24 k-points, cell with vacuum, 12 steps) on 16 vCPUs, summing to 2.6 h.", "r²SCAN+U single point with band energies, 4 runs (spin-polarised, cell with vacuum): from 4.1 min (55 atoms, 24 k-points, bands at 29 k-points) to 28 min (88 atoms, 48 k-points, bands at 17 k-points) on 16 vCPUs (Intel Xeon), summing to 67 min.", "r²SCAN+U single point with band energies, 2 runs (11 atoms, bands at 1 k-point, spin-polarised): 19 s (54 k-points) and 31 s (135 k-points) on 4 vCPUs (Intel Xeon).", "HSE06 single point with band energies (11 atoms, 54 k-points, bands at 3 k-points, spin-polarised): 52 s on 16 vCPUs (Intel Xeon).", "HSE06 single point, 2 runs (spin-polarised, cell with vacuum): 29 min (33 atoms, 12 k-points) and 2.7 h (44 atoms, 9 k-points) on 16 vCPUs (Intel Xeon).", "HSE06 single point, unfinished (55 atoms, 6 k-points, spin-polarised, cell with vacuum): 5.0 h on 16 vCPUs (Intel Xeon).", "Together these used 283 vCPU-hours.", "These runs were for 8 cuts of its faces together."]}}